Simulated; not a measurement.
{"formula": "HgZr2Br4", "space_group": "C2/m", "property": "effective masses", "method": {"name": "r²SCAN+rVV10 without spin–orbit coupling or phonons, as the bare bands' conductivity masses, averaged over each edge's carriers at 300 K", "program": "The DFT code and BoltzTraP2 26.3.1"}, "notes": ["The layers lie in the bc plane.", "A carrier's mass is the harmonic mean over directions.", "The distance to the next band is the least at one k-point, among the states within 0.1 eV of the edge.", "Coordinates of k are in the reciprocal axes of the conventional cell."], "caution": "Some of these results are doubtful; see the notes after them.", "structure": {"cell": {"a": 18.86, "b": 3.464, "c": 6.436, "beta": 90.46}, "sites": [["Hg", "2a", 0, 0, 0], ["Zr", "4i", 0.253, 0, 0.3052], ["Br", "4i", 0.1407, 0, 0.5741], ["Br", "4i", 0.3319, 0, 0.9259]], "relaxed_in": "r²SCAN+rVV10", "starting_structure": "a calculated one from the Alexandria database"}, "values": {"electron_mass_mₑ": 0.9, "electron_masses_by_direction_mₑ": {"along b": 0.35, "at 23° from [101]": 2.4, "at 30° from [10−1]": 15}, "electron_mass_within_layers_mₑ": 0.65, "electron_density_of_states_mass_mₑ": 3.1, "effective_density_of_conduction_states_at_300_K_per_cm3": 1.4e+20, "conduction_bottom_at": "near k = (0.99, 0.17, −0.5)", "distance_to_the_next_conduction_band_eV": 0.71, "hole_mass_mₑ": 1.1, "hole_masses_by_direction_mₑ": {"at 3° from the normal to the ab plane": 0.86, "along b": 1.0, "at 3° from a": 1.7}, "hole_mass_within_layers_mₑ": 0.94, "hole_density_of_states_mass_mₑ": 1.6, "effective_density_of_valence_states_at_300_K_per_cm3": 5.2e+19, "valence_top_at": "near k = (0, 0.19, 0)", "distance_to_the_next_valence_band_eV": 0.3}, "ground_state": {"method": "r²SCAN+rVV10", "program": "dft", "energy_above_hull_meV_per_atom": 81, "magnetic_order": "none"}, "notes_on_the_results": {"notes": ["The gap of these bands, 0.59 eV, is well under HSE06's with spin–orbit coupling, 0.99, so their edges may be other states than the real ones, or have other shapes.", "The remaining notes are on the crystal's structure and ground state.", "The crystal's relaxation moved far from the starting structure.", "At its size, the gap in r²SCAN+rVV10 is typically 20 to 40% too narrow, by our tests, and can be under half the real one."], "on_the_method": {"known_error": "These bands' gap is far from HSE06's, which our tests don't cover, and a light band's mass can then be off by a factor of two or more."}}, "run_times": {"this_property": ["r²SCAN+rVV10 single point with band energies, 5 runs (7 atoms, 135 k-points): from 4 s (bands at 82 k-points) to 14 s (bands at 320 k-points) on 16 vCPUs, summing to 44 s.", "r²SCAN+rVV10 single point with band energies (7 atoms, 135 k-points, bands at 2 k-points): 6 s on 4 vCPUs (AMD EPYC).", "BoltzTraP2, band interpolation and Boltzmann transport (7 atoms, 3 bands, 573 irreducible k-points): 9 s on 4 vCPUs (AMD EPYC).", "Together these used 13 vCPU-minutes."]}}